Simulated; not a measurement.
{"formula": "C2H12N2O16S3U2", "space_group": "P1", "property": "electric field gradients and quadrupole couplings", "method": {"name": "r²SCAN+rVV10", "program": "dft", "known_error": "In our tests on 74 crystals, 83 quadrupole couplings of various elements lay typically 10% from the measured ones, and within 25% four times in five, though small ones can be far off."}, "notes": ["The gradients are for atoms at rest. Vzz is the tensor's principal value of largest size. A coupling is the size of eQVzz/h, for the isotope's tabulated quadrupole moment Q (Stone, IAEA, INDC(NDS)-0833, 2021). A site's number counts its element's sites in the structure's order. The gradients are calculated with harder PAW data than usual, which can change the gradients at elements other than U by about a tenth.", "Spin–orbit coupling is left out, which can move the gradients at and beside U. In our tests it moved some heavy elements' by next to nothing, and Bi's in Bi₂Se₃ by over half.", "Our tests had no ²H, and no ¹⁴N in a molecule. Where water or a CH₃, NH₃ or NH₄ group turns, a measured coupling is an average, and can be far smaller.", "The remaining notes are on the crystal's structure and ground state.", "Where empty 5f levels set the gap, that in r²SCAN+rVV10 can be far narrower than a hybrid functional's, and we haven't tested it against measurement.", "With spin–orbit coupling a gap in r²SCAN+rVV10 is usually too narrow, so it needn't be nearer the real one than the gap without."], "caution": "Some of these results are doubtful; see the notes after them.", "values": {"sites": {"N1": {"Vzz_1e21_V_per_m2": 1.96, "asymmetry": 0.14, "isotope": "14N", "quadrupole_coupling_size_MHz": 0.967, "highest_NQR_line_MHz": 0.76}, "N2": {"Vzz_1e21_V_per_m2": 1.51, "asymmetry": 0.31, "isotope": "14N", "quadrupole_coupling_size_MHz": 0.745, "highest_NQR_line_MHz": 0.616}, "N3": {"Vzz_1e21_V_per_m2": 1.72, "asymmetry": 0.33, "isotope": "14N", "quadrupole_coupling_size_MHz": 0.85, "highest_NQR_line_MHz": 0.706}, "N4": {"Vzz_1e21_V_per_m2": 1.62, "asymmetry": 0.56, "isotope": "14N", "quadrupole_coupling_size_MHz": 0.801, "highest_NQR_line_MHz": 0.713}, "H1": {"Vzz_1e21_V_per_m2": 2.63, "asymmetry": 0.09, "isotope": "2H", "quadrupole_coupling_size_MHz": 0.182, "highest_NQR_line_MHz": 0.14}, "H2": {"Vzz_1e21_V_per_m2": 2.63, "asymmetry": 0.08, "isotope": "2H", "quadrupole_coupling_size_MHz": 0.182, "highest_NQR_line_MHz": 0.14}, "H3": {"Vzz_1e21_V_per_m2": 2.93, "asymmetry": 0.03, "isotope": "2H", "quadrupole_coupling_size_MHz": 0.202, "highest_NQR_line_MHz": 0.153}, "H4": {"Vzz_1e21_V_per_m2": 2.67, "asymmetry": 0.07, "isotope": "2H", "quadrupole_coupling_size_MHz": 0.184, "highest_NQR_line_MHz": 0.141}, "H5": {"Vzz_1e21_V_per_m2": 2.59, "asymmetry": 0.04, "isotope": "2H", "quadrupole_coupling_size_MHz": 0.179, "highest_NQR_line_MHz": 0.136}, "H6": {"Vzz_1e21_V_per_m2": 2.75, "asymmetry": 0.02, "isotope": "2H", "quadrupole_coupling_size_MHz": 0.19, "highest_NQR_line_MHz": 0.143}, "H7": {"Vzz_1e21_V_per_m2": 2.63, "asymmetry": 0.09, "isotope": "2H", "quadrupole_coupling_size_MHz": 0.182, "highest_NQR_line_MHz": 0.14}, "H8": {"Vzz_1e21_V_per_m2": 3.08, "asymmetry": 0.01, "isotope": "2H", "quadrupole_coupling_size_MHz": 0.213, "highest_NQR_line_MHz": 0.16}, "H9": {"Vzz_1e21_V_per_m2": 2.65, "asymmetry": 0.1, "isotope": "2H", "quadrupole_coupling_size_MHz": 0.183, "highest_NQR_line_MHz": 0.142}, "H10": {"Vzz_1e21_V_per_m2": 2.66, "asymmetry": 0.09, "isotope": "2H", "quadrupole_coupling_size_MHz": 0.184, "highest_NQR_line_MHz": 0.142}, "H11": {"Vzz_1e21_V_per_m2": 2.65, "asymmetry": 0.1, "isotope": "2H", "quadrupole_coupling_size_MHz": 0.183, "highest_NQR_line_MHz": 0.142}, "H12": {"Vzz_1e21_V_per_m2": 2.82, "asymmetry": 0.02, "isotope": "2H", "quadrupole_coupling_size_MHz": 0.195, "highest_NQR_line_MHz": 0.147}, "H13": {"Vzz_1e21_V_per_m2": 2.66, "asymmetry": 0.09, "isotope": "2H", "quadrupole_coupling_size_MHz": 0.184, "highest_NQR_line_MHz": 0.142}, "H14": {"Vzz_1e21_V_per_m2": 2.63, "asymmetry": 0.08, "isotope": "2H", "quadrupole_coupling_size_MHz": 0.182, "highest_NQR_line_MHz": 0.14}, "H15": {"Vzz_1e21_V_per_m2": 2.64, "asymmetry": 0.03, "isotope": "2H", "quadrupole_coupling_size_MHz": 0.182, "highest_NQR_line_MHz": 0.138}, "H16": {"Vzz_1e21_V_per_m2": 2.6, "asymmetry": 0.08, "isotope": "2H", "quadrupole_coupling_size_MHz": 0.18, "highest_NQR_line_MHz": 0.139}, "H17": {"Vzz_1e21_V_per_m2": 2.62, "asymmetry": 0.09, "isotope": "2H", "quadrupole_coupling_size_MHz": 0.181, "highest_NQR_line_MHz": 0.139}, "H18": {"Vzz_1e21_V_per_m2": 2.72, "asymmetry": 0.02, "isotope": "2H", "quadrupole_coupling_size_MHz": 0.188, "highest_NQR_line_MHz": 0.142}, "H19": {"Vzz_1e21_V_per_m2": 2.86, "asymmetry": 0.01, "isotope": "2H", "quadrupole_coupling_size_MHz": 0.198, "highest_NQR_line_MHz": 0.149}, "H20": {"Vzz_1e21_V_per_m2": 2.73, "asymmetry": 0.05, "isotope": "2H", "quadrupole_coupling_size_MHz": 0.189, "highest_NQR_line_MHz": 0.144}, "H21": {"Vzz_1e21_V_per_m2": 2.61, "asymmetry": 0.11, "isotope": "2H", "quadrupole_coupling_size_MHz": 0.18, "highest_NQR_line_MHz": 0.14}, "H22": {"Vzz_1e21_V_per_m2": 2.96, "asymmetry": 0.02, "isotope": "2H", "quadrupole_coupling_size_MHz": 0.205, "highest_NQR_line_MHz": 0.154}, "H23": {"Vzz_1e21_V_per_m2": 2.77, "asymmetry": 0.02, "isotope": "2H", "quadrupole_coupling_size_MHz": 0.192, "highest_NQR_line_MHz": 0.145}, "H24": {"Vzz_1e21_V_per_m2": 2.74, "asymmetry": 0.04, "isotope": "2H", "quadrupole_coupling_size_MHz": 0.189, "highest_NQR_line_MHz": 0.144}, "U1": {"Vzz_1e21_V_per_m2": 101, "asymmetry": 0.19, "Vzz_axis": "towards a neighbouring O"}, "U2": {"Vzz_1e21_V_per_m2": 102, "asymmetry": 0.14, "Vzz_axis": "towards a neighbouring O"}, "U3": {"Vzz_1e21_V_per_m2": 99.9, "asymmetry": 0.17, "Vzz_axis": "towards a neighbouring O"}, "U4": {"Vzz_1e21_V_per_m2": 100, "asymmetry": 0.22, "Vzz_axis": "towards a neighbouring O"}, "C1": {"Vzz_1e21_V_per_m2": 4.38, "asymmetry": 0.07}, "C2": {"Vzz_1e21_V_per_m2": 4.75, "asymmetry": 0.05}, "C3": {"Vzz_1e21_V_per_m2": 4.62, "asymmetry": 0.1}, "C4": {"Vzz_1e21_V_per_m2": 4.57, "asymmetry": 0.11}, "S1": {"Vzz_1e21_V_per_m2": -3.22, "asymmetry": 0.08, "isotope": "33S", "quadrupole_coupling_size_MHz": 5.4, "highest_NQR_line_MHz": 2.7}, "S2": {"Vzz_1e21_V_per_m2": -2.16, "asymmetry": 0.31, "isotope": "33S", "quadrupole_coupling_size_MHz": 3.63, "highest_NQR_line_MHz": 1.84}, "S3": {"Vzz_1e21_V_per_m2": 1.04, "asymmetry": 0.88, "isotope": "33S", "quadrupole_coupling_size_MHz": 1.74, "highest_NQR_line_MHz": 0.975}, "S4": {"Vzz_1e21_V_per_m2": -0.71, "asymmetry": 0.61, "isotope": "33S", "quadrupole_coupling_size_MHz": 1.2, "highest_NQR_line_MHz": 0.635}, "S5": {"Vzz_1e21_V_per_m2": -3.0, "asymmetry": 0.24, "isotope": "33S", "quadrupole_coupling_size_MHz": 5.03, "highest_NQR_line_MHz": 2.54}, "S6": {"Vzz_1e21_V_per_m2": -2.31, "asymmetry": 0.24, "isotope": "33S", "quadrupole_coupling_size_MHz": 3.88, "highest_NQR_line_MHz": 1.96}, "O1": {"Vzz_1e21_V_per_m2": 12.3, "asymmetry": 0.09, "isotope": "17O", "quadrupole_coupling_size_MHz": 7.62, "highest_NQR_line_MHz": 2.28}, "O2": {"Vzz_1e21_V_per_m2": 12.8, "asymmetry": 0.12, "isotope": "17O", "quadrupole_coupling_size_MHz": 7.94, "highest_NQR_line_MHz": 2.37}, "O3": {"Vzz_1e21_V_per_m2": 0.59, "asymmetry": 0.54, "isotope": "17O", "quadrupole_coupling_size_MHz": 0.368, "highest_NQR_line_MHz": 0.105}, "O4": {"Vzz_1e21_V_per_m2": 0.99, "asymmetry": 0.51, "isotope": "17O", "quadrupole_coupling_size_MHz": 0.61, "highest_NQR_line_MHz": 0.175}, "O5": {"Vzz_1e21_V_per_m2": 13.6, "asymmetry": 0.16, "isotope": "17O", "quadrupole_coupling_size_MHz": 8.41, "highest_NQR_line_MHz": 2.51}, "O6": {"Vzz_1e21_V_per_m2": 13.7, "asymmetry": 0.1, "isotope": "17O", "quadrupole_coupling_size_MHz": 8.49, "highest_NQR_line_MHz": 2.54}, "O7": {"Vzz_1e21_V_per_m2": 13.4, "asymmetry": 0.11, "isotope": "17O", "quadrupole_coupling_size_MHz": 8.32, "highest_NQR_line_MHz": 2.49}, "O8": {"Vzz_1e21_V_per_m2": 13.6, "asymmetry": 0.07, "isotope": "17O", "quadrupole_coupling_size_MHz": 8.39, "highest_NQR_line_MHz": 2.51}, "O9": {"Vzz_1e21_V_per_m2": 13.7, "asymmetry": 0.03, "isotope": "17O", "quadrupole_coupling_size_MHz": 8.47, "highest_NQR_line_MHz": 2.54}, "O10": {"Vzz_1e21_V_per_m2": 13.5, "asymmetry": 0.11, "isotope": "17O", "quadrupole_coupling_size_MHz": 8.33, "highest_NQR_line_MHz": 2.49}, "O11": {"Vzz_1e21_V_per_m2": 13.8, "asymmetry": 0.02, "isotope": "17O", "quadrupole_coupling_size_MHz": 8.55, "highest_NQR_line_MHz": 2.57}, "O12": {"Vzz_1e21_V_per_m2": 13.5, "asymmetry": 0.11, "isotope": "17O", "quadrupole_coupling_size_MHz": 8.33, "highest_NQR_line_MHz": 2.49}, "O13": {"Vzz_1e21_V_per_m2": 13.6, "asymmetry": 0.06, "isotope": "17O", "quadrupole_coupling_size_MHz": 8.45, "highest_NQR_line_MHz": 2.53}, "O14": {"Vzz_1e21_V_per_m2": 13.7, "asymmetry": 0.07, "isotope": "17O", "quadrupole_coupling_size_MHz": 8.47, "highest_NQR_line_MHz": 2.54}, "O15": {"Vzz_1e21_V_per_m2": 0.46, "asymmetry": 0.63, "isotope": "17O", "quadrupole_coupling_size_MHz": 0.285, "highest_NQR_line_MHz": 0.08}, "O16": {"Vzz_1e21_V_per_m2": 0.143, "asymmetry": 0.7, "isotope": "17O", "quadrupole_coupling_size_MHz": 0.088, "highest_NQR_line_MHz": 0.025}, "O17": {"Vzz_1e21_V_per_m2": 0.28, "asymmetry": 0.31, "isotope": "17O", "quadrupole_coupling_size_MHz": 0.176, "highest_NQR_line_MHz": 0.052}, "O18": {"Vzz_1e21_V_per_m2": 0.37, "asymmetry": 0.46, "isotope": "17O", "quadrupole_coupling_size_MHz": 0.227, "highest_NQR_line_MHz": 0.065}, "O19": {"Vzz_1e21_V_per_m2": 13.6, "asymmetry": 0.1, "isotope": "17O", "quadrupole_coupling_size_MHz": 8.4, "highest_NQR_line_MHz": 2.51}, "O20": {"Vzz_1e21_V_per_m2": 13.6, "asymmetry": 0.06, "isotope": "17O", "quadrupole_coupling_size_MHz": 8.45, "highest_NQR_line_MHz": 2.53}, "O21": {"Vzz_1e21_V_per_m2": 13.4, "asymmetry": 0.12, "isotope": "17O", "quadrupole_coupling_size_MHz": 8.28, "highest_NQR_line_MHz": 2.48}, "O22": {"Vzz_1e21_V_per_m2": 13.7, "asymmetry": 0.09, "isotope": "17O", "quadrupole_coupling_size_MHz": 8.47, "highest_NQR_line_MHz": 2.54}, "O23": {"Vzz_1e21_V_per_m2": 13.5, "asymmetry": 0.2, "isotope": "17O", "quadrupole_coupling_size_MHz": 8.35, "highest_NQR_line_MHz": 2.49}, "O24": {"Vzz_1e21_V_per_m2": 13.8, "asymmetry": 0.12, "isotope": "17O", "quadrupole_coupling_size_MHz": 8.54, "highest_NQR_line_MHz": 2.56}, "O25": {"Vzz_1e21_V_per_m2": 13.4, "asymmetry": 0.08, "isotope": "17O", "quadrupole_coupling_size_MHz": 8.32, "highest_NQR_line_MHz": 2.49}, "O26": {"Vzz_1e21_V_per_m2": 13.6, "asymmetry": 0.18, "isotope": "17O", "quadrupole_coupling_size_MHz": 8.42, "highest_NQR_line_MHz": 2.51}, "O27": {"Vzz_1e21_V_per_m2": 13.5, "asymmetry": 0.1, "isotope": "17O", "quadrupole_coupling_size_MHz": 8.33, "highest_NQR_line_MHz": 2.49}, "O28": {"Vzz_1e21_V_per_m2": 13.5, "asymmetry": 0.14, "isotope": "17O", "quadrupole_coupling_size_MHz": 8.39, "highest_NQR_line_MHz": 2.51}, "O29": {"Vzz_1e21_V_per_m2": 0.33, "asymmetry": 0.97, "isotope": "17O", "quadrupole_coupling_size_MHz": 0.203, "highest_NQR_line_MHz": 0.054}, "O30": {"Vzz_1e21_V_per_m2": 0.81, "asymmetry": 0.35, "isotope": "17O", "quadrupole_coupling_size_MHz": 0.499, "highest_NQR_line_MHz": 0.146}, "O31": {"Vzz_1e21_V_per_m2": 12.4, "asymmetry": 0.05, "isotope": "17O", "quadrupole_coupling_size_MHz": 7.69, "highest_NQR_line_MHz": 2.31}, "O32": {"Vzz_1e21_V_per_m2": 12.7, "asymmetry": 0.13, "isotope": "17O", "quadrupole_coupling_size_MHz": 7.86, "highest_NQR_line_MHz": 2.35}}}, "structure": {"cell": {"a": 8.387, "b": 9.733, "c": 9.781, "alpha": 89.81, "beta": 83.88, "gamma": 90.26}, "sites": [["N", "1a", -0.0018, -0.0065, 0.0011], ["N", "1a", 0.0045, 0.6143, 0.4359], ["N", "1a", 0.1452, 0.1466, 0.4362], ["N", "1a", 0.9621, 0.4901, 0.9586], ["H", "1a", 0.0294, 0.6498, 0.0844], ["H", "1a", 0.0094, 0.7141, 0.6266], ["H", "1a", 0.0243, 0.1618, 0.438], ["H", "1a", 0.0221, 0.1866, 0.0928], ["H", "1a", 0.0572, 0.9347, 0.924], ["H", "1a", 0.071, 0.5435, 0.3767], ["H", "1a", 0.0803, 0.1806, 0.9114], ["H", "1a", 0.0753, 0.479, 0.91], ["H", "1a", 0.1151, 0.5553, 0.6098], ["H", "1a", 0.1319, 0.0233, 0.6142], ["H", "1a", 0.1456, 0.2039, 0.6431], ["H", "1a", 0.1775, 0.0636, 0.3751], ["H", "1a", 0.1977, 0.7051, 0.5241], ["H", "1a", 0.206, 0.1079, 0.0272], ["H", "1a", 0.2019, 0.2332, 0.3936], ["H", "1a", 0.3174, 0.111, 0.5732], ["H", "1a", 0.8185, 0.6347, 0.072], ["H", "1a", 0.8816, 0.0069, 0.9801], ["H", "1a", 0.8934, 0.5722, 0.464], ["H", "1a", 0.8843, 0.4671, 0.8873], ["H", "1a", 0.9468, 0.703, 0.9317], ["H", "1a", 0.9455, 0.4201, 0.0372], ["H", "1a", 0.9871, 0.6996, 0.3768], ["H", "1a", 0.9933, 0.94, 0.0924], ["U", "1a", 0.4353, 0.8255, 0.2266], ["U", "1a", 0.4362, 0.4274, 0.8431], ["U", "1a", 0.689, 0.311, 0.3107], ["U", "1a", 0.6919, 0.9314, 0.7083], ["C", "1a", 0.0826, 0.1272, 0.009], ["C", "1a", 0.0878, 0.6502, 0.5584], ["C", "1a", 0.1881, 0.1192, 0.5773], ["C", "1a", 0.9373, 0.63, 0.0166], ["S", "1a", 0.3243, 0.7822, 0.8846], ["S", "1a", 0.328, 0.4689, 0.2059], ["S", "1a", 0.5656, 0.622, 0.5225], ["S", "1a", 0.5678, 0.1256, 0.0231], ["S", "1a", 0.7895, 0.286, 0.6556], ["S", "1a", 0.805, 0.9574, 0.3458], ["O", "1a", 0.2184, 0.8531, 0.8007], ["O", "1a", 0.2274, 0.4029, 0.3182], ["O", "1a", 0.2552, 0.3626, 0.7877], ["O", "1a", 0.264, 0.8953, 0.3267], ["O", "1a", 0.2901, 0.6181, 0.2071], ["O", "1a", 0.2888, 0.6319, 0.8902], ["O", "1a", 0.2945, 0.4109, 0.0716], ["O", "1a", 0.2988, 0.8372, 0.0277], ["O", "1a", 0.4584, 0.5592, 0.6343], ["O", "1a", 0.4637, 0.0586, 0.1355], ["O", "1a", 0.4663, 0.6872, 0.4258], ["O", "1a", 0.469, 0.1972, 0.9298], ["O", "1a", 0.4967, 0.7979, 0.8335], ["O", "1a", 0.502, 0.4527, 0.2191], ["O", "1a", 0.5195, 0.225, 0.3924], ["O", "1a", 0.5304, 0.0151, 0.6437], ["O", "1a", 0.5996, 0.7554, 0.1237], ["O", "1a", 0.6093, 0.4951, 0.9073], ["O", "1a", 0.6148, 0.3136, 0.6808], ["O", "1a", 0.631, 0.9287, 0.3486], ["O", "1a", 0.676, 0.2252, 0.0817], ["O", "1a", 0.6742, 0.7228, 0.5773], ["O", "1a", 0.6668, 0.0203, 0.9455], ["O", "1a", 0.6697, 0.5162, 0.45], ["O", "1a", 0.8227, 0.1499, 0.716], ["O", "1a", 0.8314, 0.2756, 0.5031], ["O", "1a", 0.8371, 0.097, 0.2847], ["O", "1a", 0.8475, 0.9598, 0.4898], ["O", "1a", 0.8598, 0.8532, 0.7725], ["O", "1a", 0.8646, 0.3944, 0.2287], ["O", "1a", 0.8859, 0.3927, 0.7091], ["O", "1a", 0.9033, 0.8565, 0.2659]], "relaxed_in": "r²SCAN+rVV10", "starting_structure": "a calculated one from the Materials Project"}, "ground_state": {"method": "r²SCAN+rVV10", "program": "dft", "energy_above_hull_meV_per_atom": 64, "magnetic_order": "none"}, "notes_on_the_results": {"notes": ["Where the asymmetry is near 1, Vzz's sign and axis say little.", "The remaining notes are on the crystal's structure and ground state.", "The ground state's band edges weren't searched for again with spin–orbit coupling, so its gap with that may be too wide."]}, "run_times": {"this_property": ["r²SCAN+rVV10 single point with electric field gradients (74 atoms, 48 k-points, 800 eV cutoff): 12 min on 16 vCPUs (AMD EPYC)."]}}